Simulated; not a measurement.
{"formula": "CsSnCl3", "space_group": "Pm-3m", "property": "relaxed structure and ground state", "method": {"name": "revPBE", "program": "dft", "in_general": "The crystal is relaxed with density functional theory in a plane-wave PAW code, using revPBE, a GGA functional, with spin. DFT starts from a learned potential's guess (PET-MAD or PET-OMat) where that lies near the starting structure, and from the starting structure too where the guess goes far. A few collinear magnetic orders are tried wherever a moment survives, and the relaxation keeps the starting symmetry unless such an order lowers it. All this is at 0 K, for perfectly ordered crystals, without zero-point energy, spin–orbit coupling, a Hubbard U or long-range dispersion forces."}, "structure": {"cell": {"a": 5.728}, "sites": [["Cs", "1a", 0, 0, 0], ["Sn", "1b", 0.5, 0.5, 0.5], ["Cl", "3c", 0, 0.5, 0.5]], "relaxed_in": "revPBE", "starting_structure": "a calculated one from the Materials Project", "before_relaxation": {"space_group": "Pm-3m", "cell": {"a": 5.565}, "sites": [["Cs", "1a", 0, 0, 0], ["Sn", "1b", 0.5, 0.5, 0.5], ["Cl", "3c", 0, 0.5, 0.5]]}}, "values": {"volume_Å3_per_atom": 37.58, "density_g_per_cm3": 3.16, "formation_energy_eV_per_atom": -1.427, "band_gap_eV": 1.31, "least_direct_gap_eV": 1.31, "magnetic_order": "none"}, "notes_on_the_results": {"notes": ["Relaxed CsSnCl₃: space group Pm-3m, 5 atoms in the primitive cell, 37.58 Å³ per atom, 3.16 g/cm³", "Neighbours: Cs has 12 Cl at 4.05 Å [CsCl₁₂ cuboctahedron]. Sn has 6 Cl at 2.86 Å [SnCl₆ octahedron]. Cl has 2 Sn at 2.86 Å (180° apart) and 4 Cs at 4.05 Å.", "Formation energy: −1.427 eV per atom, from bcc Cs (space group Im-3m), grey Sn (space group Fd-3m) and Cl₂ molecules.", "Magnetism: no moments survive from a start with parallel spins.", "Band gap (revPBE): 1.31 eV, direct, at R."]}, "run_times": {"this_calculation": ["revPBE single point (5 atoms, 54 k-points, spin-polarised): 6 s on 4 vCPUs (Intel Xeon).", "revPBE relaxation, 2 runs (5 atoms): 7 s (108 k-points, 5 steps) and 16 s (256 k-points, 4 steps) on 4 vCPUs (Intel Xeon).", "revPBE single point with band energies, 2 runs (5 atoms, 54 k-points): 4 s (bands at 14 k-points) and 10 s (bands at 36 k-points) on 4 vCPUs (Intel Xeon).", "Together these used 2.9 vCPU-minutes."]}}